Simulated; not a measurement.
{"material": "ZrO2 with Y on 3.12% of the cation sites, Ga on 3.12% of the cation sites and compensating vacancies on 1.56% of the O sites, stress-free", "wanted": "its permittivity, stiffness and piezoelectric constants", "series": ["ZrO2 with 1 X on cation sites, 1 Ga on cation sites and 1 anion vacancy, in a cell of 32 formula units, stress-free: the element X changes", "ZrO2 with 1 Y on cation sites, 1 X on cation sites and 1 anion vacancy, in a cell of 32 formula units, stress-free: the element X changes", "Fluorite oxides with 1 Y on cation sites, 1 Ga on cation sites and 1 anion vacancy, in a cell of 32 formula units, stress-free: the host changes", "ZrO2 with n Y on cation sites, n Ga on cation sites and n anion vacancies, in a cell of 32 formula units, stress-free: the number n changes"], "method": "Plane-wave PAW DFT in our DFT code, at 0 K, in a neutral periodic cell of 32 formula units, Zr30YGaO63, with a smooth cutoff centred at 570 eV (510 in HSE06). Structures were searched with the learned potential PET-MAD, and relaxed on the forces of r²SCAN+rVV10. The cations are in one fixed quasi-random arrangement. Vacancies and guest anions are on the lowest sites that a search of each stress-free phase found. The search for the tetragonal phase leans against forms in which Hf and Zr lose their eighth bond, so such a form can lie lower. The cell's edges are relaxed and its angles held, but for the monoclinic one. Values in r²SCAN, PBEsol, LDA and HSE06 are each relaxed again in that functional, on its own lattice. Gaps are between the last filled and the first empty level on four k-points that include Γ, after a search for lower electronic states. Optical permittivities and Born charges are by perturbation theory, on k-points that our DFT code refines. The ions' harmonic response, the stiffness and the Berry phases are by finite differences on the k-point (¼, ¼, ¼), and in HSE06 on those four points.", "definitions": "Permittivities are relative and at fixed strain, stiffnesses are at fixed field, and piezoelectric constants are the proper ones. All are those of one domain, with no part from moving walls, hopping defects or a change of phase. Axes 1, 2 and 3 are x, y and z, which lie along or near each cell's a, b and c. In the polar phase a is the long axis, and c points along the polarisation as counted from the fluorite structure. The tetragonal phase has a cell like the fluorite's, and its fourfold axis is that of its largest shift, which is usually a. d33f is along c, with the plane across it clamped. A mean is a third of the trace. The effective polar frequency is that at which one vibration with all the Born charges' strength would give the ions' part of the permittivity. The shifts are means along axis 3, for a field or a strain along it, and linearity is tested only there. Coordinations are Hoppe's effective ones.", "known_errors": ["Mean errors of r²SCAN+rVV10 against measurements at room temperature, with marks that were set beforehand: monoclinic and polar fluorites' static permittivity, 17% on 4 values (mark 25%); bulk yttria-stabilised zirconia's static permittivity, 21% on 4 values (mark 20%) and 44% on 1 change with doping, which misses; doped tetragonal and cubic films' static permittivity, 41% on 6 values (mark 25%), which misses; yttria-stabilised zirconia's optical permittivity, 9% on 1 value (mark 10%).", "For HfO2 and its alloys alone, the sizes were off by these amounts: static permittivity −31 to +145% (8 values).", "For ZrO2 and its alloys alone, the sizes were off by these amounts: static permittivity −11 to +27% (6 values); optical permittivity +9% (1 value).", "Laboratories differ by up to about half on these permittivities. Stiffnesses, piezoelectric constants, strained films and uncompensated vacancies weren't checked against measurements.", "Against denser k-meshes, in one or two doped cells, the semilocal permittivities, stiffnesses and e33 moved by 0.2% at most, and the shears' e by under 2%, but the one k-point splits tetragonal HfO2's two equal principal values by up to 6%.", "In 16 polar cells VASP, along our DFT code's patterns of shifts, differed on average by 2.9% in the ions' part of ε33, 3.7% in e33 and 0.6% in C33.", "In 3 doped hafnias, the standard deviation between two or three quasi-random arrangements was 0 to 2% in the monoclinic phase's mean static permittivity, 1 to 5% in the polar one's, 18 to 39% in the tetragonal one's and 7 to 43% in e33.", "In 5 doped zirconias, the standard deviation between two or three quasi-random arrangements was 0 to 1% in the monoclinic phase's mean static permittivity, 1 to 10% in the polar one's, 2 to 7% in the tetragonal one's and 3 to 32% in e33."], "phases": {"polar orthorhombic (Pca2₁)": {"mean_static_permittivity": {"r²SCAN+rVV10": 26.3, "r²SCAN": 26.8, "PBEsol": 27.4, "LDA": 26.2, "HSE06": 25.6}, "static_permittivity_11_22_33": {"r²SCAN+rVV10": [21.5, 26.8, 30.4], "r²SCAN": [21.9, 27.8, 30.8], "PBEsol": [22.8, 28.5, 30.8], "LDA": [21.5, 26.8, 30.4], "HSE06": [21.1, 26.5, 29.2]}, "mean_optical_permittivity": {"r²SCAN+rVV10": 4.98, "r²SCAN": 4.96, "PBEsol": 5.43, "LDA": 5.41, "HSE06": 4.61}, "e33_C_per_m2": {"r²SCAN+rVV10": -1.35, "r²SCAN": -1.18, "PBEsol": -1.26, "LDA": -1.38, "HSE06": -1.06}, "e31_C_per_m2": {"r²SCAN+rVV10": -1.12, "r²SCAN": -1.48, "PBEsol": -1.06, "LDA": -0.29, "HSE06": -1.56}, "e32_C_per_m2": {"r²SCAN+rVV10": -1.68, "r²SCAN": -1.65, "PBEsol": -1.55, "LDA": -1.48, "HSE06": -1.53}, "e15_C_per_m2": {"r²SCAN+rVV10": -0.12, "r²SCAN": -0.18, "PBEsol": -0.13, "LDA": 0.01, "HSE06": -0.2}, "e24_C_per_m2": {"r²SCAN+rVV10": 0.8, "r²SCAN": 0.79, "PBEsol": 0.82, "LDA": 0.91, "HSE06": 0.7}, "d33_pm_per_V": {"r²SCAN+rVV10": -2.1, "r²SCAN": -1.3, "PBEsol": -2.0, "LDA": -2.9, "HSE06": -1.0}, "d31_pm_per_V": {"r²SCAN+rVV10": -1.1, "r²SCAN": -2.9, "PBEsol": -1.1, "LDA": 2.1, "HSE06": -3.5}, "d32_pm_per_V": {"r²SCAN+rVV10": -3.3, "r²SCAN": -2.9, "PBEsol": -3.1, "LDA": -3.6, "HSE06": -2.4}, "d15_pm_per_V": {"r²SCAN+rVV10": -1.5, "r²SCAN": -2.6, "PBEsol": -1.9, "LDA": 0.3, "HSE06": -2.8}, "d24_pm_per_V": {"r²SCAN+rVV10": 11.1, "r²SCAN": 11.0, "PBEsol": 12.0, "LDA": 13.0, "HSE06": 9.3}, "d33f_pm_per_V": {"r²SCAN+rVV10": -3.53, "r²SCAN": -3.08, "PBEsol": -3.41, "LDA": -3.57, "HSE06": -2.69}, "C11_C22_C33_GPa": {"r²SCAN+rVV10": [342, 385, 381], "r²SCAN": [323, 382, 381], "PBEsol": [335, 371, 368], "LDA": [360, 394, 385], "HSE06": [322, 395, 395]}, "C23_C13_C12_GPa": {"r²SCAN+rVV10": [130, 108, 144], "r²SCAN": [128, 100, 132], "PBEsol": [128, 110, 142], "LDA": [138, 126, 162], "HSE06": [131, 97, 130]}, "C44_C55_C66_GPa": {"r²SCAN+rVV10": [75, 72, 110], "r²SCAN": [74, 68, 105], "PBEsol": [71, 70, 106], "LDA": [73, 75, 113], "HSE06": [78, 67, 106]}, "Hill_bulk_and_shear_moduli_GPa": {"r²SCAN+rVV10": [207, 96], "r²SCAN": [199, 94], "PBEsol": [203, 92], "LDA": [221, 96], "HSE06": [201, 97]}, "gap_eV": {"r²SCAN+rVV10": 3.98, "r²SCAN": 4.01, "PBEsol": 3.54, "LDA": 3.56, "HSE06": 5.14}, "lattice_constants_A": {"r²SCAN+rVV10": [5.262, 5.068, 5.095], "r²SCAN": [5.279, 5.079, 5.108], "PBEsol": [5.249, 5.057, 5.083], "LDA": [5.202, 5.024, 5.044], "HSE06": [5.263, 5.064, 5.094]}, "what_explains_them_in_r²SCAN+rVV10": {"volume_per_cation_site_A3": 33.97, "density_g_per_cm3": 5.962, "by_element": {"Y": {"coordination": 6.8, "bond_A": 2.266, "bader_charge_e": 2.25, "mean_born_charge_e": 4.02, "shift_against_O_pm_per_MV_per_cm": 1.26, "shift_against_O_pm_per_percent_of_strain": -1.54}, "Zr": {"coordination": 6.6, "bond_A": 2.143, "bader_charge_e": 2.69, "mean_born_charge_e": 5.34, "shift_against_O_pm_per_MV_per_cm": 1.08, "shift_against_O_pm_per_percent_of_strain": -0.98}, "Ga": {"coordination": 4.4, "bond_A": 1.936, "bader_charge_e": 1.99, "mean_born_charge_e": 3.44, "shift_against_O_pm_per_MV_per_cm": 1.16, "shift_against_O_pm_per_percent_of_strain": -2.27}, "O": {"coordination": 3.3, "bond_A": 2.138, "bader_charge_e": -1.35, "mean_born_charge_e": -2.66}}, "anions'_mean_polar_shift_A": 0.259, "vacancies'_and_guest_anions'_sites": [{"what": "anion vacancy", "bonded_sites": ["Ga", "Zr", "Zr"], "nearest_dopant_A": 2.1}], "effective_polar_frequency_per_cm": 292, "ions'_part_of_the_permittivity_33": {"linear": 25.5, "between fields of ±1 MV/cm": 25.6}, "with_the_ions_clamped": {"e33_C_per_m2": 0.62, "C33_GPa": 426}, "ions'_part_of_e33_C_per_m2": {"linear": -1.97, "between strains of ±0.5%": -1.97}}}, "tetragonal (P4₂/nmc)": {"mean_static_permittivity": {"r²SCAN+rVV10": 40.4, "r²SCAN": 45.9, "PBEsol": 43.1, "LDA": 35.9, "HSE06": 43.9}, "static_permittivity's_principal_values": {"r²SCAN+rVV10": [19.8, 49.1, 52.2], "r²SCAN": [19.6, 56.6, 61.5], "PBEsol": [21.3, 52.3, 55.7], "LDA": [22.0, 42.2, 43.5], "HSE06": [19.8, 53.5, 58.3]}, "mean_optical_permittivity": {"r²SCAN+rVV10": 5.03, "r²SCAN": 5.0, "PBEsol": 5.49, "LDA": 5.5, "HSE06": 4.66}, "Hill_bulk_and_shear_moduli_GPa": {"r²SCAN+rVV10": [191, 74]}, "gap_eV": {"r²SCAN+rVV10": 4.54, "r²SCAN": 4.54, "PBEsol": 4.02, "LDA": 3.98, "HSE06": 5.68}, "lattice_constants_A": {"r²SCAN+rVV10": [5.186, 5.089, 5.085], "r²SCAN": [5.211, 5.099, 5.096], "PBEsol": [5.165, 5.077, 5.073], "LDA": [5.098, 5.04, 5.035], "HSE06": [5.189, 5.083, 5.079]}, "share_of_Hf_and_Zr_with_eight_bonds_of_those_that_vacancies_allow": {"r²SCAN+rVV10": 0.99, "r²SCAN": 0.95, "PBEsol": 0.99, "LDA": 0.99, "HSE06": 0.95}, "what_explains_them_in_r²SCAN+rVV10": {"volume_per_cation_site_A3": 33.55, "density_g_per_cm3": 6.037, "by_element": {"Y": {"coordination": 7.8, "bond_A": 2.32, "bader_charge_e": 2.26, "mean_born_charge_e": 4.0, "shift_against_O_pm_per_MV_per_cm": 1.55}, "Zr": {"coordination": 6.6, "bond_A": 2.152, "bader_charge_e": 2.69, "mean_born_charge_e": 5.4, "shift_against_O_pm_per_MV_per_cm": 1.83}, "Ga": {"coordination": 4.0, "bond_A": 1.884, "bader_charge_e": 2.0, "mean_born_charge_e": 3.29, "shift_against_O_pm_per_MV_per_cm": 1.4}, "O": {"coordination": 3.3, "bond_A": 2.146, "bader_charge_e": -1.35, "mean_born_charge_e": -2.69}}, "largest_shear_stress_that_the_held_shape_leaves_GPa": 0.5, "anions'_mean_tetragonal_shift_along_a_b_c_A": [0.25, 0.05, 0.02], "vacancies'_and_guest_anions'_sites": [{"what": "anion vacancy", "bonded_sites": ["Zr", "Zr", "Zr", "Zr"], "nearest_dopant_A": 4.0}], "effective_polar_frequency_per_cm": 228, "ions'_part_of_the_permittivity_33": {"linear": 45.5, "between fields of ±1 MV/cm": 45.5}}}, "monoclinic (P2₁/c)": {"mean_static_permittivity": {"r²SCAN+rVV10": 19.7, "r²SCAN": 19.9, "PBEsol": 20.5, "LDA": 19.4, "HSE06": 19.2}, "static_permittivity's_principal_values": {"r²SCAN+rVV10": [16.8, 20.5, 21.7], "r²SCAN": [17.2, 20.6, 22.0], "PBEsol": [17.6, 21.2, 22.7], "LDA": [16.6, 20.2, 21.5], "HSE06": [16.8, 19.6, 21.0]}, "mean_optical_permittivity": {"r²SCAN+rVV10": 4.8, "r²SCAN": 4.77, "PBEsol": 5.21, "LDA": 5.21, "HSE06": 4.44}, "Hill_bulk_and_shear_moduli_GPa": {"r²SCAN+rVV10": [166, 85]}, "gap_eV": {"r²SCAN+rVV10": 4.15, "r²SCAN": 4.17, "PBEsol": 3.63, "LDA": 3.64, "HSE06": 5.32}, "lattice_constants_A": {"r²SCAN+rVV10": [5.305, 5.14, 5.22], "r²SCAN": [5.343, 5.164, 5.215], "PBEsol": [5.306, 5.138, 5.203], "LDA": [5.251, 5.095, 5.171], "HSE06": [5.334, 5.159, 5.191]}, "what_explains_them_in_r²SCAN+rVV10": {"angles_deg": [90.0, 90.0, 99.2], "volume_per_cation_site_A3": 35.13, "density_g_per_cm3": 5.765, "by_element": {"Y": {"coordination": 6.8, "bond_A": 2.256, "bader_charge_e": 2.24, "mean_born_charge_e": 3.95, "shift_against_O_pm_per_MV_per_cm": 0.47}, "Zr": {"coordination": 6.6, "bond_A": 2.138, "bader_charge_e": 2.68, "mean_born_charge_e": 5.26, "shift_against_O_pm_per_MV_per_cm": 0.57}, "Ga": {"coordination": 4.5, "bond_A": 1.954, "bader_charge_e": 1.99, "mean_born_charge_e": 3.57, "shift_against_O_pm_per_MV_per_cm": 1.04}, "O": {"coordination": 3.4, "bond_A": 2.136, "bader_charge_e": -1.34, "mean_born_charge_e": -2.62}}, "largest_shear_stress_that_the_held_shape_leaves_GPa": 0.8, "vacancies'_and_guest_anions'_sites": [{"what": "anion vacancy", "bonded_sites": ["Ga", "Zr", "Zr"], "nearest_dopant_A": 2.1}], "effective_polar_frequency_per_cm": 343, "ions'_part_of_the_permittivity_33": {"linear": 15.5, "between fields of ±1 MV/cm": 15.5}}}}, "changes": {"from": "ZrO2, stress-free", "the polar phase's mean static permittivity": {"r²SCAN+rVV10": 1.3, "r²SCAN": 1.0, "PBEsol": 1.0, "LDA": 1.7, "HSE06": 0.8, "methods_agree_on_the_sign": "yes"}, "the polar phase's e33, in C/m²": {"r²SCAN+rVV10": 0.31, "r²SCAN": 0.3, "PBEsol": 0.3, "LDA": 0.4, "HSE06": 0.35, "methods_agree_on_the_sign": "yes"}, "the polar phase's d33 with its plane clamped, in pm/V": {"r²SCAN+rVV10": 0.9, "r²SCAN": 0.82, "PBEsol": 0.88, "LDA": 1.19, "HSE06": 0.87, "methods_agree_on_the_sign": "yes"}, "the tetragonal phase's mean static permittivity": {"r²SCAN+rVV10": -8.3, "r²SCAN": -10.9, "PBEsol": -8.4, "LDA": -4.3, "HSE06": -8.4, "methods_agree_on_the_sign": "yes"}, "the monoclinic phase's mean static permittivity": {"r²SCAN+rVV10": -0.1, "r²SCAN": -0.2, "PBEsol": -0.1, "LDA": -0.1, "HSE06": 0.0, "methods_agree_on_the_sign": "too close to tell"}}, "r²SCAN+rVV10_structure_of_the_polar_phase": {"cell_A": [[10.525, 0.0, 0.0], [0.0, 10.137, 0.0], [0.0, 0.0, 10.19]], "fractional_positions": {"Y": "0.9873 0.9924 0.9988", "Zr": "0.9840 0.9965 0.4947; 0.0223 0.7712 0.7378; 0.0121 0.7598 0.2515; 0.9907 0.4870 0.0085; 0.9824 0.4901 0.5026; 0.0112 0.2607 0.7454; 0.0172 0.2585 0.2517; 0.7661 0.9910 0.7482; 0.7634 0.9925 0.2477; 0.7353 0.7556 0.0012; 0.7395 0.7547 0.5032; 0.7638 0.4926 0.2478; 0.7335 0.2616 0.9940; 0.7351 0.2597 0.5012; 0.4862 0.9896 0.0023; 0.4871 0.9921 0.5001; 0.5185 0.7550 0.7512; 0.5158 0.7585 0.2525; 0.4838 0.4909 0.0009; 0.4856 0.4908 0.5029; 0.5129 0.2573 0.7513; 0.5167 0.2571 0.2504; 0.2698 0.9917 0.7523; 0.2653 0.9910 0.2501; 0.2335 0.7561 0.0017; 0.2379 0.7563 0.4968; 0.2620 0.4898 0.7528; 0.2666 0.4919 0.2536; 0.2334 0.2555 0.0021; 0.2358 0.2578 0.5017", "Ga": "0.7452 0.4947 0.7434", "O": "0.8697 0.8390 0.8648; 0.8875 0.8631 0.6191; 0.8642 0.8581 0.3748; 0.8772 0.8507 0.1273; 0.8294 0.5981 0.6060; 0.9283 0.5954 0.3318; 0.8227 0.5908 0.0707; 0.8600 0.4016 0.8607; 0.8865 0.3474 0.6134; 0.8632 0.3598 0.3697; 0.8867 0.3545 0.1192; 0.9251 0.0987 0.8146; 0.8139 0.0892 0.5664; 0.9323 0.0917 0.3188; 0.8098 0.0964 0.0729; 0.6194 0.8903 0.8743; 0.6378 0.8904 0.6242; 0.6161 0.8913 0.3758; 0.6318 0.8927 0.1246; 0.6806 0.6460 0.8269; 0.5714 0.6566 0.5735; 0.6833 0.6559 0.3277; 0.5702 0.6547 0.0780; 0.6033 0.3859 0.8784; 0.6365 0.3973 0.6304; 0.6146 0.3941 0.3763; 0.6361 0.3924 0.1250; 0.6833 0.1597 0.8183; 0.5665 0.1615 0.5712; 0.6817 0.1590 0.3224; 0.5664 0.1604 0.0694; 0.3682 0.8521 0.8756; 0.3882 0.8557 0.6247; 0.3659 0.8577 0.3746; 0.3858 0.8539 0.1254; 0.4218 0.5954 0.8259; 0.3181 0.5925 0.5773; 0.4313 0.5932 0.3271; 0.3162 0.5907 0.0740; 0.3591 0.3569 0.8740; 0.3835 0.3571 0.6259; 0.3664 0.3561 0.3761; 0.3844 0.3561 0.1255; 0.4342 0.0886 0.8232; 0.3190 0.0908 0.5724; 0.4338 0.0898 0.3205; 0.3181 0.0876 0.0707; 0.1263 0.8867 0.8669; 0.1364 0.8935 0.6222; 0.1151 0.8936 0.3740; 0.1398 0.8855 0.1273; 0.1460 0.6369 0.8319; 0.0711 0.6588 0.5712; 0.1819 0.6580 0.3228; 0.0642 0.6579 0.0760; 0.1092 0.3850 0.8781; 0.1335 0.3946 0.6263; 0.1159 0.3937 0.3774; 0.1347 0.3990 0.1275; 0.1802 0.1543 0.8236; 0.0691 0.1589 0.5714; 0.1839 0.1581 0.3253; 0.0737 0.1664 0.0813"}}, "run_times": ["one phase's search with PET-MAD, and its r²SCAN+rVV10 relaxations in our DFT code, 6 runs (95 atoms): 433 to 1,979 s each on 8 vCPUs (AMD EPYC).", "r²SCAN+rVV10 relaxations and responses to fields and strains, for 3 phases, in our DFT code (95 atoms): 2,201 s on 16 vCPUs (AMD EPYC).", "the phases relaxed again in r²SCAN, in our DFT code, with steps from PET-MAD (95 atoms): 189 s on 8 vCPUs (AMD EPYC).", "r²SCAN relaxations and responses to fields and strains, for 3 phases, in our DFT code (95 atoms): 1,038 s on 16 vCPUs (AMD EPYC).", "the phases relaxed again in PBEsol, in our DFT code, with steps from PET-MAD (95 atoms): 204 s on 8 vCPUs (AMD EPYC).", "PBEsol relaxations and responses to fields and strains, for 3 phases, in our DFT code (95 atoms): 755 s on 16 vCPUs (AMD EPYC).", "the phases relaxed again in LDA, in our DFT code, with steps from PET-MAD (95 atoms): 135 s on 8 vCPUs (AMD EPYC).", "LDA relaxations and responses to fields and strains, for 3 phases, in our DFT code (95 atoms): 628 s on 16 vCPUs (AMD EPYC).", "HSE06 relaxations and responses to fields and strains, for 3 phases, in our DFT code (95 atoms): 323 s on one H200."]}